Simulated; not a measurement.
{"formula": "Zr4Zn3", "space_group": "P6/mmm", "property": "electric field gradients and quadrupole couplings", "method": {"name": "r²SCAN", "program": "dft", "known_error": "In our tests on 74 crystals, none a known magnet or with a U, 83 quadrupole couplings lay typically 10% from the measured ones, but small ones can be far off, and in four salts with nearly degenerate d orbitals Fe's Mössbauer splittings were mostly 1.6 to 3 times too large."}, "notes": ["The gradients are for atoms at rest. Vzz is the tensor's principal value of largest size. A coupling is the size of eQVzz/h, for the isotope's tabulated quadrupole moment Q (Stone, IAEA, INDC(NDS)-0833, 2021). A site's number counts its element's sites in the structure's order.", "The gradients are those of the magnetic state, whose order, uneven filling of the orbitals or slight distortion can give a site a gradient or an asymmetry that the structure's symmetry forbids. Where it makes a site's atoms differ, the largest is given. An NQR line leaves out the hyperfine field of that order, which would split it."], "caution": "Some of these results are doubtful; see the notes after them.", "structure": {"cell": {"a": 5.297, "c": 5.427}, "sites": [["Zr", "2c", "1/3", "2/3", 0], ["Zr", "2e", 0, 0, 0.2447], ["Zn", "3g", 0.5, 0, 0.5]], "relaxed_in": "r²SCAN", "starting_structure": "a calculated one, made by putting other elements into a structure from the Materials Project or the Crystallography Open Database and relaxing it with the learned potential PET-OMat"}, "values": {"sites": {"Zr1": {"Vzz_1e21_V_per_m2": -0.86, "asymmetry": 0.14, "isotope": "91Zr", "quadrupole_coupling_size_MHz": 3.65, "highest_NQR_line_MHz": 1.09}, "Zr2": {"Vzz_1e21_V_per_m2": 16.8, "asymmetry": 0.0, "isotope": "91Zr", "quadrupole_coupling_size_MHz": 71.3, "highest_NQR_line_MHz": 21.4}, "Zn": {"Vzz_1e21_V_per_m2": 4.42, "asymmetry": 0.1, "Vzz_axis": "at right angles to c", "isotope": "67Zn", "quadrupole_coupling_size_MHz": 13.0, "highest_NQR_line_MHz": 3.9}}}, "ground_state": {"method": "r²SCAN", "program": "dft", "energy_above_hull_meV_per_atom": 19, "magnetic_order": "antiferromagnetic"}, "notes_on_the_results": {"notes": ["Among the atoms of Zn, Vzz lies along 3 different directions.", "At Zr1 and Zr2, a coarser mesh of k-points may change the gradient by up to a quarter, or by 0.04 × 10²¹ V/m² where it is small.", "The remaining notes are on the crystal's structure and ground state.", "DFT often gives a metal weak moments that the real one lacks, so this one's may not be real."]}, "run_times": {"this_property": ["r²SCAN single point with electric field gradients, 2 runs (14 atoms, spin-polarised): 37 s (360 k-points) and 61 s (720 k-points) on 16 vCPUs (AMD EPYC)."]}}